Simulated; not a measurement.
{"formula": "Na2MgMnF6", "space_group": "P2_1/c", "property": "electric field gradients and quadrupole couplings", "method": {"name": "r²SCAN+U (U = 1.7 eV on Mn)", "program": "dft", "known_error": "In our tests on 74 crystals, none a known magnet or with a U, 83 quadrupole couplings lay typically 10% from the measured ones, but small ones can be far off, and in four salts with nearly degenerate d orbitals Fe's Mössbauer splittings were mostly 1.6 to 3 times too large."}, "notes": ["The gradients are for atoms at rest. Vzz is the tensor's principal value of largest size. A coupling is the size of eQVzz/h, for the isotope's tabulated quadrupole moment Q (Stone, IAEA, INDC(NDS)-0833, 2021). A site's number counts its element's sites in the structure's order.", "The gradients are those of the magnetic state, whose order, uneven filling of the orbitals or slight distortion can give a site a gradient or an asymmetry that the structure's symmetry forbids. Where it makes a site's atoms differ, the largest is given. An NQR line leaves out the hyperfine field of that order, which would split it.", "The remaining notes are on the crystal's structure and ground state.", "In our tests on five chlorides and bromides, the gap in r²SCAN with a U was up to 1.5 eV too narrow. We have tested no fluoride, whose gap may be several eV too narrow.", "r²SCAN+U can choose the wrong magnetic order, or give one to a crystal that really has none."], "caution": "The crystal's structure or ground state is in some doubt; see the notes after the results.", "values": {"sites": {"Na": {"Vzz_1e21_V_per_m2": -0.69, "asymmetry": 0.54, "Vzz_axis": "at 67° to its shortest bond (to F)", "isotope": "23Na", "quadrupole_coupling_size_MHz": 1.72, "highest_NQR_line_MHz": 0.903}, "Mg": {"Vzz_1e21_V_per_m2": 0.2, "asymmetry": 0.5, "isotope": "25Mg", "quadrupole_coupling_size_MHz": 0.981, "highest_NQR_line_MHz": 0.282}, "Mn": {"Vzz_1e21_V_per_m2": 0.88, "asymmetry": 0.61, "isotope": "55Mn", "quadrupole_coupling_size_MHz": 7.03, "highest_NQR_line_MHz": 1.98}, "F1": {"Vzz_1e21_V_per_m2": 4.38, "asymmetry": 0.09}, "F2": {"Vzz_1e21_V_per_m2": 4.44, "asymmetry": 0.09}, "F3": {"Vzz_1e21_V_per_m2": 4.35, "asymmetry": 0.22}}}, "structure": {"cell": {"a": 5.408, "b": 5.627, "c": 9.477, "beta": 124.69}, "sites": [["Na", "4e", 0.2333, 0.0584, 0.7505], ["Mg", "2a", 0, 0, 0], ["Mn", "2d", 0.5, 0, 0.5], ["F", "4e", 0.1251, 0.2075, 0.439], ["F", "4e", 0.2397, 0.6915, 0.4437], ["F", "4e", 0.3524, 0.0444, 0.2411]], "relaxed_in": "r²SCAN+U (U = 1.7 eV on Mn)", "starting_structure": "a calculated one from the Alexandria database"}, "ground_state": {"method": "r²SCAN+U", "program": "dft", "energy_above_hull_meV_per_atom": 4, "magnetic_order": "ferromagnetic", "kind_of_order_is_decided_in_this_method": false}, "notes_on_the_results": {"notes": ["The remaining notes are on the crystal's structure and ground state.", "The magnetic order is undecided, since the lowest states are too close to rank with confidence.", "The gap depends on the order: in r²SCAN+U and on the same k-points, another state, with opposed spins and no net moment, has a gap that is 0.24 eV wider."]}, "run_times": {"this_property": ["r²SCAN+U single point with electric field gradients (20 atoms, 168 k-points, spin-polarised): 25 s on 16 vCPUs (Intel Xeon)."]}}